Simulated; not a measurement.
{"formula": "Cr2Ni9Zn", "space_group": "P4/mmm", "property": "magnetic ground state among collinear orders", "method": {"name": "r²SCAN", "program": "dft", "known_error": "On metals of V to Ni other than oxides and halides in our tests, it told rightly whether a magnet has a net moment or is an antiferromagnet in 82 of 96, made strong magnets' net moments 14% too large on average, and gave moments to 13 of 22 that have no magnetic order. Its competing phases and elements may have used any of our builds. Put on one zero, their energies agreed within 0.13 meV per atom in nine of ten, but about one magnetic run in fifty ended in another state."}, "notes": ["The moments are spins alone, and a site's is that within a sphere whose radius is about 0.4 of its atom's shortest bond.", "A label such as Ni1 counts that element's sites, in the structure's order.", "The polarisation is averaged over about 0.1 eV.", "Moments that are too large can reverse the polarisation's sign, as they do in iron.", "r²SCAN puts the magnetic metals Cr, Fe and Co too low in energy beside many of their compounds, so one that has been made can seem unstable, most of all where that element is among its competing phases.", "In our tests r²SCAN made most magnetic metals' net moments too large, a few by over half. A weak moment can be several times too large, and even a large one may not be real."], "caution": "Some of these results are doubtful; see the notes after them.", "structure": {"cell": {"a": 3.521, "c": 10.616}, "sites": [["Cr", "2g", 0, 0, 0.3319], ["Ni", "1c", 0.5, 0.5, 0], ["Ni", "2e", 0, 0.5, 0.5], ["Ni", "2h", 0.5, 0.5, 0.3329], ["Ni", "4i", 0, 0.5, 0.1674], ["Zn", "1a", 0, 0, 0]], "relaxed_in": "r²SCAN", "starting_structure": "a calculated one from the Alexandria database"}, "values": {"magnetic_order": "ferrimagnetic", "kind_of_order_is_decided_in_this_method": false, "net_moment_μB_per_formula_unit": 2.67, "magnetisation_T": 0.24, "site_moments_μB": {"Cr": 2.47, "Ni1": -0.53, "Ni2": -0.22, "Ni3": -0.15, "Ni4": -0.39}, "spin_polarisation_at_fermi_level_percent": 86, "list_of_orders": [{"order": "parallel spins on Cr with Ni1 and Ni4 opposed", "energy_meV_per_magnetic_atom": -26}, {"order": "spins opposed in all of the Cr–Cr pairs at 3.53 Å, all at 3.55 Å and none at 7.03 Å", "energy_meV_per_magnetic_atom": -21}, {"order": "spins opposed in all of the Cr–Cr pairs at 3.53 Å, all at 3.55 Å and all at 7.03 Å", "energy_meV_per_magnetic_atom": -21}, {"order": "spins opposed in none of the Cr–Cr pairs at 3.53 Å, none at 3.55 Å and all at 7.03 Å", "energy_meV_per_magnetic_atom": -15.6}, {"order": "parallel spins", "energy_meV_per_magnetic_atom": 0}]}, "ground_state": {"method": "r²SCAN", "program": "dft", "energy_above_hull_meV_per_atom": 16}, "notes_on_the_results": {"notes": ["By their coarse meshes of k-points, the list's energies can be several meV off.", "The magnetic order is undecided, since the lowest states are too close to rank with confidence. The values are for one of them. Spins are parallel out to 3.57 Å, and opposed in all of the Cr–Ni1 pairs at 4.31 Å and in none of the Cr–Cr pairs at 4.98 Å. That leaves out the Ni atoms with smaller moments.", "This is the lowest state found from 14 collinear starts. The list's distances and energies, per magnetic atom, are from rougher runs with fewer k-points, on the structure relaxed from parallel spins. With the two compared states relaxed and with the full k-points, the best other state whose large spins aren't parallel lies 2.5 meV per magnetic atom higher. The list leaves out further states, from +21 up. The atoms that count as magnetic here are all of the Cr and 1/9 of the Ni."]}}